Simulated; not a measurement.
{"formula": "PtAu2Zn8", "space_group": "C2/m", "property": "Bader charges", "method": {"name": "r²SCAN, with Bader's analysis of the density", "program": "our DFT code", "known_error": "In our tests on over 100 crystals, our DFT code's and VASP's mean charges of an element differed by 0.01 e in the median, and by about 0.3 e at most, in perchlorates, where our DFT code's match a calculation with all the electrons."}, "notes": ["Sites are numbered by element in the order of the structure's list, and are given only where an element's atoms differ by 0.05 e or more.", "A Bader charge is not an oxidation state: in a salt it's usually smaller, and in an alloy it also counts how the atoms share the space.", "Our own script averages the atoms' charges, and gives any maximum of the density on a bond between two like atoms of a non-metal or metalloid to those atoms.", "Electrons between the atoms, as in an electride, count as an atom's unless the density has a maximum there.", "The values leave out spin–orbit coupling."], "structure": {"cell": {"a": 17.256, "b": 4.357, "c": 4.66, "beta": 103.86}, "sites": [["Pt", "2a", 0, 0, 0], ["Au", "4i", 0.3308, 0, 0.2355], ["Zn", "4i", 0.076, 0, 0.5545], ["Zn", "4i", 0.1586, 0, 0.0994], ["Zn", "4i", 0.2512, 0, 0.6642], ["Zn", "4i", 0.4237, 0, 0.8197]], "relaxed_in": "r²SCAN", "starting_structure": "a calculated one from the Alexandria database"}, "values": {"mean_charges_e": {"Pt": -1.15, "Au": -0.91, "Zn": 0.37}, "charges_of_unlike_sites_e": {"Zn1": 0.41, "Zn2": 0.33, "Zn3": 0.31, "Zn4": 0.43}, "mean_basin_volumes_Å3": {"Pt": 22.0, "Au": 21.9, "Zn": 13.0}}, "ground_state": {"method": "r²SCAN", "program": "our DFT code", "energy_above_hull_meV_per_atom": 32, "magnetic_order": "none"}, "run_times": {"this_property": ["Our DFT code, r²SCAN single point with Bader charges (11 atoms, 512 k-points): 25 s on 16 vCPUs (AMD EPYC)."]}}